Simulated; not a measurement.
{"formula": "RbNpWO6", "space_group": "Imma", "property": "altermagnetism and spin splitting", "method": {"name": "r²SCAN+U (U = 1 eV on Np and 3 eV on W)", "program": "dft", "known_error": "Its classing of a given order agreed with a second analysis for all 137 antiferromagnets in our tests, so it is as sure as the calculated order and structure."}, "notes": ["The values leave out spin–orbit coupling.", "The remaining notes are on the crystal's structure and ground state.", "The moments on neptunium are the spins alone, without the orbital moment, which opposes the spin and is usually as large or larger. The real moments on neptunium, and their order, may be quite different, or they may vanish.", "With spin–orbit coupling a gap in r²SCAN+U is usually too narrow, so it needn't be nearer the real one than the gap without.", "r²SCAN+U can choose the wrong magnetic order, or give one to a crystal that really has none."], "caution": "The crystal's structure or ground state is in some doubt; see the notes after the results.", "values": {"is_altermagnet": false, "largest_spin_moment_within_a_sphere_μB": 1.81, "best_other_order_less_best_altermagnet_meV_per_magnetic_atom": -2.1}, "structure": {"cell": {"a": 7.407, "b": 7.807, "c": 10.776}, "sites": [["Rb", "4e", 0, 0.25, 0.6], ["Np", "4a", 0, 0, 0], ["W", "4c", 0.25, 0.25, 0.25], ["O", "4e", 0, 0.25, 0.2959], ["O", "4e", 0, 0.25, 0.9277], ["O", "16j", 0.2057, 0.0769, 0.129]], "relaxed_in": "r²SCAN+U (U = 1 eV on Np and 3 eV on W)", "starting_structure": "a calculated one from the Alexandria database"}, "ground_state": {"method": "r²SCAN+U", "program": "dft", "energy_above_hull_meV_per_atom": 70, "magnetic_order": "antiferromagnetic"}, "notes_on_the_results": {"notes": ["In the calculated order, spins are opposed in all of the Np–Np pairs at 3.90 Å. The real crystal's pattern can be another.", "It isn't an altermagnet, since a translation takes one spin's atoms to the other's, which makes the two spins' bands the same at every k-point. Of the orders that were searched, the best altermagnet lies 2.1 meV per Np higher. That compares the best order of each sort on the structure and k-points of the search's rougher runs, and so leaves out what each gains by relaxing.", "The remaining notes are on the crystal's structure and ground state.", "The ground state's band edges weren't searched for again with spin–orbit coupling, so its gap with that may be too wide."]}}